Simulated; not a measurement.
{"formula": "La3Ni7Au2", "space_group": "R-3m", "property": "Mössbauer parameters", "of": {"nucleus": "197Au"}, "method": {"name": "r²SCAN", "program": "dft", "known_error": "Those of linear gold(I) were 11 to 38% too small, and those of square-planar gold(III) up to 1.9 mm/s off, most of all where the measured one is near zero."}, "notes": ["Spin–orbit coupling is left out, which can move the gradients at and beside Au. In our tests it moved some heavy elements' by next to nothing, and Bi's in Bi₂Se₃ by over half.", "The line was fitted to shifts from −1.47 to +2.45 mm/s, so one outside that range may be further off."], "values": {"sites": {"Au": {"isomer_shift_mm_per_s": null, "quadrupole_splitting_mm_per_s": -3.1, "Vzz_1e21_V_per_m2": -29.2, "asymmetry": 0, "Vzz_axis": "along c"}}}, "structure": {"cell": {"a": 5.213, "c": 25.259}, "sites": [["La", "3a", 0, 0, 0], ["La", "6c", 0, 0, 0.1391], ["Ni", "3b", 0, 0, 0.5], ["Ni", "18h", 0.1653, 0.8347, 0.4197], ["Au", "6c", 0, 0, 0.3327]], "relaxed_in": "r²SCAN", "starting_structure": "a calculated one from the Alexandria database"}, "ground_state": {"method": "r²SCAN", "program": "dft", "energy_above_hull_meV_per_atom": 111, "magnetic_order": "none"}, "notes_on_the_results": {"notes": ["The parameters are for atoms at rest. Velocities are for the γ ray of 77.3 keV. The splitting has the sign of eQVzz, for the ground level's tabulated quadrupole moment Q of +547 mb (Stone, IAEA, INDC(NDS)-0833, 2021).", "At Au the isomer shift comes out as +5.03 mm/s.", "By Löwdin's projections in the DFT code, Au's d orbitals hold 9.59 electrons, and dxy + dx²−y² − (dxz + dyz)/2 − dz² is +0.01, with z along the axis of Vzz. These counts move charge from anions to cations, so they compare only between sites with like neighbours, and to about 0.03 electron. A positive imbalance makes Vzz more positive, but uneven p orbitals, which aren't counted, often outweigh it.", "The isomer shift is against a source in Pt, from the density at the nucleus by a straight line that is fitted to the measured shifts of 12 sites. It misses those by nearly a fifth of their range, so the shift isn't given as a value."]}, "run_times": {"this_property": ["r²SCAN single point with electric field gradients (12 atoms, 864 k-points): 56 s on 4 vCPUs (Intel Xeon).", "r²SCAN single point with electric field gradients on a coarser k-mesh as a check (12 atoms, 500 k-points): 40 s on 4 vCPUs (Intel Xeon).", "r²SCAN single point (12 atoms, 500 k-points): 86 s on 4 vCPUs (Intel Xeon).", "Together these used 12 vCPU-minutes."]}}